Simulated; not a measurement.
{"formula": "Cu2AsO5", "space_group": "Cmcm", "property": "electric field gradients and quadrupole couplings", "method": {"name": "r²SCAN", "program": "dft", "known_error": "In our tests on 74 crystals, none a known magnet or with a U, 83 quadrupole couplings lay typically 10% from the measured ones, but small ones can be far off, and in four salts with nearly degenerate d orbitals Fe's Mössbauer splittings were mostly 1.6 to 3 times too large."}, "notes": ["The gradients are for atoms at rest. Vzz is the tensor's principal value of largest size. A coupling is the size of eQVzz/h, for the isotope's tabulated quadrupole moment Q (Stone, IAEA, INDC(NDS)-0833, 2021). A site's number counts its element's sites in the structure's order.", "The gradients are those of the magnetic state, whose order, uneven filling of the orbitals or slight distortion can give a site a gradient or an asymmetry that the structure's symmetry forbids. Where it makes a site's atoms differ, the largest is given. An NQR line leaves out the hyperfine field of that order, which would split it.", "The remaining notes are on the crystal's structure and ground state.", "r²SCAN can choose the wrong magnetic order, or give one to a crystal that really has none."], "caution": "Some of these results are doubtful; see the notes after them.", "structure": {"cell": {"a": 3.804, "b": 9.699, "c": 9.286}, "sites": [["Cu", "8f", 0, 0.1436, 0.077], ["As", "4c", 0, 0.8116, 0.25], ["O", "4c", 0, 0.2643, 0.25], ["O", "8f", 0, 0.064, 0.6146], ["O", "8f", 0, 0.3192, 0.6018]], "relaxed_in": "r²SCAN", "starting_structure": "a calculated one from the Alexandria database"}, "values": {"sites": {"Cu": {"Vzz_1e21_V_per_m2": -7.04, "asymmetry": 0.83, "Vzz_axis": "at 87° to its shortest bond (to O)", "isotope": "63Cu", "quadrupole_coupling_size_MHz": 37.5, "highest_NQR_line_MHz": 20.8}, "As": {"Vzz_1e21_V_per_m2": 17.8, "asymmetry": 0.12, "isotope": "75As", "quadrupole_coupling_size_MHz": 134, "highest_NQR_line_MHz": 67.2}, "O1": {"Vzz_1e21_V_per_m2": 7.33, "asymmetry": 0.08, "isotope": "17O", "quadrupole_coupling_size_MHz": 4.54, "highest_NQR_line_MHz": 1.36}, "O2": {"Vzz_1e21_V_per_m2": -12.2, "asymmetry": 0.62, "isotope": "17O", "quadrupole_coupling_size_MHz": 7.57, "highest_NQR_line_MHz": 2.13}, "O3": {"Vzz_1e21_V_per_m2": -8.5, "asymmetry": 0.36, "isotope": "17O", "quadrupole_coupling_size_MHz": 5.26, "highest_NQR_line_MHz": 1.54}}}, "ground_state": {"method": "r²SCAN", "program": "dft", "energy_above_hull_meV_per_atom": 113, "magnetic_order": "antiferromagnetic"}, "notes_on_the_results": {"notes": ["By Löwdin's projections, Cu's d orbitals hold 9.16 electrons, and dxy + dx²−y² − (dxz + dyz)/2 − dz² is −0.33, with z along the axis of Vzz. These counts move charge from anions to cations, so they compare only between sites with like neighbours, and to about 0.03 electron. A positive imbalance makes Vzz more positive, but uneven p orbitals, which aren't counted, often outweigh it.", "Where the asymmetry is near 1, Vzz's sign and axis say little.", "The remaining notes are on the crystal's structure and ground state.", "Another structure of this formula, one from the Materials Project in space group P2_1/c, lies 75 meV per atom below the crystal.", "Without a U, the gap in r²SCAN of a compound with moments on an open d shell can be several times too narrow."]}, "run_times": {"this_property": ["r²SCAN single point with electric field gradients (32 atoms, 108 k-points, spin-polarised): 56 s on 16 vCPUs (Intel Xeon).", "r²SCAN single point (32 atoms, 108 k-points, spin-polarised): 70 s on 16 vCPUs (Intel Xeon).", "Together these used 34 vCPU-minutes."]}}